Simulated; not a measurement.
{"formula": "Cu3SiSe4", "space_group": "I-42m", "property": "optical response and colour of a metal", "method": {"name": "r²SCAN", "program": "dft", "known_error": "In our tests on 21 metals, its reflectance near 633 nm missed the measured one by 4 percentage points in the median, but by 19 to 28 in copper, TiN and AuAl₂, and in an earlier test by 38 in VN."}, "notes": ["The spectrum is that of independent particles, without local fields or spin–orbit coupling. The free electrons' damping isn't calculated, but taken as 0.1 eV. The transitions between bands are smeared by 0.1 eV, and their lifetimes, which would smooth peaks and dips, are left out.", "A reflectance is a flat surface's at normal incidence, and the colour is that of its mirror reflection in daylight. They and ε are means over polarisations. The film is free-standing and has that mean ε, and the sunlight is AM1.5G. The sphere is far smaller than the wavelength, and a value for a range is a mean over photon energy.", "r²SCAN puts the filled d bands of Cu too high, so any transitions from them begin too low, in a true metal by some tenths of an eV.", "The lowest plasmon is taken as the first energy at which ε₁ rises through zero with an ε₂ under 2, or under 5 if that zero is sharp. The strongest peak of energy loss can lie far higher."], "values": {"unscreened_plasma_energy_of_free_electrons_eV": 2.75, "least_unscreened_plasma_energy_over_polarisations_eV": 2.68, "polarisation_of_plasmon_and_onset": "none, as they are those of the mean ε", "lowest_plasmon_eV": 1.33, "interband_onset_eV": null, "width_of_clear_window_above_plasmon_eV": 0.0, "reflectance_percent": {"450 nm": 24, "550 nm": 22, "633 nm": 15, "650 nm": 14}, "permittivity_at_633_nm": {"ε1": 5.2, "ε2": 0.52}, "interband_ε2": {"0.5 eV": 24, "0.75 eV": 7.1, "1 eV": 3.5, "1.25 eV": 1.5, "1.5 eV": 1.0, "2 eV": 0.41, "3 eV": 2.5, "5 eV": 6.1}, "colour_CIELAB": {"L*": 53, "a*": -7, "b*": -5, "C*": 8}, "sunlight_absorbed_by_an_opaque_piece_percent": 70, "daylight_through_a_10_nm_film_percent": 78, "width_of_hyperbolic_range_eV": 0.0, "absorption_of_a_small_sphere_in_water_um2_per_um3": {"400 to 700 nm": 4.4, "700 to 1350 nm": 17}, "mean_interband_ε2_from_800_to_2500_nm": 5.3}, "structure": {"cell": {"a": 5.467, "c": 10.981}, "sites": [["Cu", "2a", 0, 0, 0], ["Cu", "4d", 0, 0.5, 0.25], ["Si", "2b", 0, 0, 0.5], ["Se", "8i", 0.243, 0.243, 0.3769]], "relaxed_in": "r²SCAN", "starting_structure": "a calculated one from the Open Quantum Materials Database"}, "ground_state": {"method": "r²SCAN", "program": "dft", "energy_above_hull_meV_per_atom": 0, "magnetic_order": "none"}, "notes_on_the_results": {"notes": ["The free electrons' plasma energy is 2.75 eV (2.8 across c and 2.7 along c). With the transitions between bands, the lowest plasmon lies at 1.33 eV, where the mean ε₁ rises through zero and ε₂, with the free electrons' part, is 1.5. By axis, the lowest plasmons are: 1.36 eV across c and 1.24 eV along c.", "Up to 8 eV, the mean ε₂ of the transitions between bands has local peaks of 3.2 at 2.7 eV, 10 at 4.0 eV and 9.5 at 7.2 eV. It is already over 1 at 0.3 eV, the lowest energy that is looked at, so no onset is given. But it falls under 1 higher up. Counting only energies below 5 eV, it stays there longest from 1.51 eV, and that stretch ends at 2.18 eV. It is over 1 at the plasmon, so no clear window, in which it would stay under 1, opens there.", "At 633 nm, depending on the polarisation, it reflects 15% across c and 17% along c, a contrast of 3 points by the unrounded values.", "Between 0.5 and 5 eV, a small sphere of it in water absorbs with its most prominent peak at 1.18 eV, where its cross-section for each volume is 38 μm² per μm³ and ε is −2.9 + 2.7i for the polarisation that absorbs most. By 5 eV that cross-section has risen further, to 47. The sphere's plasmon needs ε₁ near −3.5 and a small ε₂.", "From 1.25 eV to 1.35 eV, ε₁ is negative for one polarisation and positive for another. But to count as hyperbolic it has to be larger in size than ε₂ in both, and no such range is 0.05 eV wide. Within that stretch it comes nearest at 1.31 eV, where ε is −0.82 + 1.5i across c and 0.81 + 1.8i along c."]}, "run_times": {"this_property": ["r²SCAN single point with independent-particle optics (8 atoms, 392 k-points, 48 empty bands, k·p interpolation between the k-points): 14 min on 4 vCPUs (AMD EPYC)."]}}